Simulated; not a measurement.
{"formula": "Y2MgS3", "space_group": "I4/mmm", "property": "optical response and colour of a metal", "method": {"name": "r²SCAN", "program": "dft", "known_error": "In our tests on 21 metals, its reflectance near 633 nm missed the measured one by 4 percentage points in the median, but by 19 to 28 in copper, TiN and AuAl₂, and in an earlier test by 38 in VN."}, "notes": ["The spectrum is that of independent particles, without local fields or spin–orbit coupling. The free electrons' damping isn't calculated, but taken as 0.1 eV. The transitions between bands are smeared by 0.1 eV, and their lifetimes, which would smooth peaks and dips, are left out.", "A reflectance is a flat surface's at normal incidence, and the colour is that of its mirror reflection in daylight. They and ε are means over polarisations. The film is free-standing and has that mean ε, and the sunlight is AM1.5G. The sphere is far smaller than the wavelength, and a value for a range is a mean over photon energy. The dip is the lowest clear local minimum from 390 to 750 nm, and its place is only rough.", "The lowest plasmon is taken as the first energy at which ε₁ rises through zero with an ε₂ under 2, or under 5 if that zero is sharp. The strongest peak of energy loss can lie far higher."], "caution": "The crystal's structure or ground state is in some doubt; see the notes after the results.", "structure": {"cell": {"a": 3.835, "c": 16.479}, "sites": [["Y", "4e", 0, 0, 0.3266], ["Mg", "2a", 0, 0, 0], ["S", "2b", 0, 0, 0.5], ["S", "4e", 0, 0, 0.1564]], "relaxed_in": "r²SCAN", "starting_structure": "a calculated one from the Alexandria database"}, "values": {"unscreened_plasma_energy_of_free_electrons_eV": 4.01, "least_unscreened_plasma_energy_over_polarisations_eV": 0.84, "polarisation_of_plasmon_and_onset": "across c", "lowest_plasmon_eV": 2.78, "interband_onset_eV": null, "width_of_clear_window_above_plasmon_eV": 1.12, "reflectance_percent": {"450 nm": 30, "550 nm": 42, "633 nm": 48, "650 nm": 51}, "permittivity_at_633_nm": {"ε1": 2.9, "ε2": 3.0}, "dip_in_reflectance": {"wavelength_nm": 580, "reflectance_percent": 38}, "interband_ε2": {"0.5 eV": 2.6, "0.75 eV": 22, "1 eV": 14, "1.25 eV": 6.7, "1.5 eV": 2.2, "2 eV": 3.1, "3 eV": 2.9, "5 eV": 3.5}, "colour_CIELAB": {"L*": 71, "a*": -6, "b*": 16, "C*": 17}, "sunlight_absorbed_by_an_opaque_piece_percent": 49, "daylight_through_a_10_nm_film_percent": 58, "width_of_hyperbolic_range_eV": 0.64, "absorption_of_a_small_sphere_in_water_um2_per_um3": {"400 to 700 nm": 34, "700 to 1350 nm": 7.9}, "mean_interband_ε2_from_800_to_2500_nm": 11}, "ground_state": {"method": "r²SCAN", "program": "dft", "energy_above_hull_meV_per_atom": 53, "magnetic_order": "none"}, "notes_on_the_results": {"notes": ["The free electrons' plasma energy is 4.01 eV (4.9 across c and 0.8 along c). The plasmon is given for light polarised across c, where the crystal conducts best. With the transitions between bands, the lowest plasmon lies at 2.78 eV, where that polarisation's ε₁ rises through zero and ε₂, with the free electrons' part, is 0.78. By axis, the lowest plasmons are: 2.78 eV across c and none under 8 eV (a zero at 0.21 eV is too damped) along c.", "Up to 8 eV, the mean ε₂ of the transitions between bands has local peaks of 29 at 0.8 eV, 6.6 at 2.3 eV and 11 at 7.1 eV. For light polarised across c, the ε₂ of the transitions between bands is already over 1 at 0.3 eV, the lowest energy that is looked at, so no onset is given. But it falls under 1 higher up. Counting only energies below 5 eV, it stays there longest from 2.71 eV, and that stretch ends at 3.90 eV. It stays under 1 from the plasmon up to 3.90 eV, which is a clear window of 1.12 eV.", "At 633 nm, by axis, ε is −2.9 + 2.8i across c and 15 + 3.4i along c. Depending on the polarisation, it reflects 54% across c and 35% along c, a contrast of 19 points.", "Between 0.5 and 5 eV, a small sphere of it in water absorbs with its most prominent peak at 2.40 eV, where its cross-section for each volume is 55 μm² per μm³ and ε is −2.1 + 2.6i for the polarisation that absorbs most. The sphere's plasmon needs ε₁ near −3.5 and a small ε₂.", "From 1.32 eV to 1.96 eV the crystal is hyperbolic: ε₁ is negative for one polarisation and positive for another, and in both larger in size than ε₂. The loss matters least at 1.44 eV, where ε is −12 + 4.0i across c and 7.3 + 1.3i along c. Its lower end is set by the positive ε₁, and just beyond it ε is 4.4 + 4.9i along c. Its upper end is set by the negative ε₁, and just beyond it ε is −2.8 + 2.8i across c. The next widest such range is from 0.32 to 0.65 eV.", "The remaining notes are on the crystal's structure and ground state.", "Another structure of this formula, one from OQMD in space group P-3m1, lies 13 meV per atom below the crystal."]}, "run_times": {"this_property": ["r²SCAN single point with independent-particle optics (6 atoms, 512 k-points, 72 bands, k·p interpolation between the k-points): 48 s on 4 vCPUs (Intel Xeon)."]}}